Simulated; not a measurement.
{"formula": "Li2S", "space_group": "Fm-3m", "property": "relaxed structure and ground state", "method": {"name": "PBE", "program": "dft", "in_general": "The crystal is relaxed with density functional theory in a plane-wave PAW code, using PBE, a GGA functional, with spin. DFT starts from a learned potential's guess (PET-MAD or PET-OMat) where that lies near the starting structure, and from the starting structure too where the guess goes far. A few collinear magnetic orders are tried wherever a moment survives, and the relaxation keeps the starting symmetry unless such an order lowers it. All this is at 0 K, for perfectly ordered crystals, without zero-point energy, spin–orbit coupling, a Hubbard U or long-range dispersion forces."}, "structure": {"cell": {"a": 5.706}, "sites": [["Li", "8c", 0.25, 0.25, 0.25], ["S", "4a", 0, 0, 0]], "relaxed_in": "PBE", "starting_structure": "a measured one from the Crystallography Open Database", "before_relaxation": {"space_group": "Fm-3m", "cell": {"a": 5.723}, "sites": [["Li", "8c", 0.25, 0.25, 0.25], ["S", "4a", 0, 0, 0]]}}, "values": {"volume_Å3_per_atom": 15.48, "density_g_per_cm3": 1.64, "formation_energy_eV_per_atom": -1.358, "band_gap_eV": 3.39, "least_direct_gap_eV": 4.24, "magnetic_order": "none"}, "measured": ["Measured at an unlisted temperature: a = 5.723 Å (Solid State Ionics, Proc. Symp. A2 Int. Conf. Adv. Mater. 1991, 325, 1992; COD 1539542). The relaxed volume is 0.9% smaller."], "notes_on_the_results": {"notes": ["Relaxed Li₂S: space group Fm-3m, 3 atoms in the primitive cell, 15.48 Å³ per atom, 1.64 g/cm³", "Neighbours: Li has 4 S at 2.47 Å [LiS₄ tetrahedron]. S has 8 Li at 2.47 Å [SLi₈ cube]. The shortest Li–Li distance is 2.85 Å.", "Formation energy: −1.358 eV per atom, from bcc Li (space group Im-3m) and orthorhombic S₈ (space group Fddd).", "Magnetism: no moments survive from a start with parallel spins.", "Band gap (PBE): 3.39 eV, indirect, from Γ to X. The least direct gap is 4.24 eV, at Γ."]}, "run_times": {"this_calculation": ["PBE single point, 2 runs (3 atoms): 3 s (6×6×6 k-mesh, spin-polarised) and 4 s (9×9×9 k-mesh) on 4 vCPUs (Intel Xeon).", "PBE relaxation (3 atoms, 6×6×6 k-mesh, 4 steps): 4 s on 4 vCPUs (Intel Xeon).", "PBE single point with band energies, 2 runs (3 atoms, 6×6×6 k-mesh): 3 s (bands at 52 k-points) and 3 s (bands at 5 k-points) on 4 vCPUs (Intel Xeon).", "Together these used 68 vCPU-seconds."]}}